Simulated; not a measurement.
{"material": "amorphous SiO₂/largely crystalline HfO₂ with an oxide layer of 75% Ga and 25% Sn", "family": "dipole layers between amorphous silica and largely crystalline hafnia", "design": {"dopant": "Ga", "codopant": "Sn", "share": 25}, "added_cations_1e14_per_cm2": {"Ga": 5.44, "Sn": 1.81}, "method": "Learned potentials made this structure. NEP89 quenched the two films, and PET-MAD relaxed them, and then, with every mass set to 25 u, melted the middle of the stack at 5000 K, held it at 3200 K for 4.5 ps, cooled it to 1400 K in 9 ps and then to 100 K, and relaxed it. r²SCAN at 500 eV (PAW, Γ point, dipole correction) then relaxed it for up to 12 steps, towards 0.12 eV/Å. Atoms tagged 0 stayed where the potentials put them, and those tagged 2 moved as one body. The undoped stacks' and crystalline oxides' values were calculated beforehand in the DFT code, with the same PAW files. A threshold shift is the vacuum step of a blank, which is the same stack with a layer of HfO₂, less this stack's.", "check_against_measurements": "This method missed its check: for six elements, differences between mean shifts were 0.32 V off, where 0.25 was allowed and predicting no change gives 0.44. That supports a large change's direction, and not its size. The other quantities are unchecked. No measured shift was compared for Ga. No measured shift was compared for Sn.", "limits": "There is no silicon channel, gate metal or fixed charge, and the layer was put at the interface by hand. The potentials have no explicit long-range electrostatics. PET-MAD's energies favour large dipoles more than r²SCAN's do, so it probably exaggerates differences between layers. The slab's free faces can set its gap. The melt's height is fixed by an assumed volume for each oxide, which the added thickness mostly repeats.", "note": "This is one small glass. Its step scatters from glass to glass by 0.6 to 1.2 V, depending on the layer, so only the mean of many is a prediction. A state's shares are as the DFT code divides it among the atoms, and another division would give other shares.", "zero_of_the_shifts": "The blank only adds HfO₂ to HfO₂, which should shift nothing, yet its vacuum step lies 0.26 ± 0.05 V from that of the stack with no layer, for an unknown cause. So the zero of these shifts is unsure by about that much, and those from the blank were mostly more negative than the measured ones.", "threshold_shift_of_all_cells_V": {"mean": 0.078, "standard_error": 0.067, "cells": 119, "mean_from_the_stack_with_no_layer": 0.344}, "r2SCAN": {"vacuum_step_hafnia_less_silica_eV": -2.337, "slab_gap_eV": 2.658, "highest_filled_state_shares": {"O": 0.95, "Si": 0.03, "Hf": 0.0, "Ga": 0.01, "Sn": 0.0}, "lowest_empty_state_shares": {"O": 0.54, "Si": 0.01, "Hf": 0.05, "Ga": 0.07, "Sn": 0.34}, "threshold_shift_V": 0.648, "largest_force_left_eV_per_angstrom": 0.101, "dopants": {"Ga": {"effective_coordination_number": 4.47, "oxygen_bond_angstrom": 1.896, "share_of_its_oxygens_on_Si": 0.24, "share_of_its_oxygens_on_Hf": 0.72}, "Sn": {"effective_coordination_number": 4.33, "oxygen_bond_angstrom": 2.011, "share_of_its_oxygens_on_Si": 0.12, "share_of_its_oxygens_on_Hf": 0.62}}, "Si_O_Si_bridges": 44, "oxygens_on_one_Si": 8, "O_O_bonds": 0}, "structure_from_the_learned_potentials": {"cell_angstrom": [10.5, 10.5, 29.0], "elements": "O O O O O O O O O Si O O Si Si O Si Si Si O O O O O O O Si O O O O O Si O O O O O O O O O O Si Si Si O Si O O O Si O O O Si Si O O Si Si Si O Si O Si Si O O Si O Si Si O Hf O O O O O O O Hf Hf O O O Hf Hf O Hf O O O Hf Hf O Hf O O O Hf O O O O O O Hf O O O O Hf O O Hf O Hf Hf O O O O Hf O Hf O O O O O Hf O Hf Hf O Hf Hf O Hf O Hf O O Ga O O Ga O O O Ga O O O O Sn Ga O O O O Ga Ga Sn", "tags": "100100010010101110101101110110001101111000110010000000101110111110110000222121121221112121122211111112121211212221111122122112111222221221222122111111111111111111111", "positions_angstrom": [[2.506, 2.515, 10.302], [7.977, 2.748, 6.977], [0.426, 9.484, 7.559], [1.312, 8.132, 10.969], [2.584, 2.646, 5.849], [4.185, 0.449, 6.31], [9.515, 9.741, 5.372], [1.573, 5.676, 9.952], [2.039, 4.202, 7.875], [7.746, 1.691, 8.172], [0.219, 9.932, 12.431], [6.371, 1.012, 7.715], [2.645, 1.077, 9.576], [0.568, 9.525, 5.932], [5.909, 2.198, 14.265], [5.258, 4.997, 9.832], [1.545, 6.57, 11.292], [9.56, 9.828, 8.347], [6.519, 9.975, 10.283], [1.297, 8.131, 5.435], [8.62, 6.117, 10.232], [4.164, 0.543, 9.79], [8.597, 4.931, 5.735], [8.87, 8.076, 12.013], [7.544, 1.956, 9.769], [3.387, 3.07, 11.549], [0.085, 3.268, 6.347], [8.104, 5.651, 12.736], [5.586, 6.21, 10.855], [8.351, 9.051, 7.591], [9.152, 0.88, 8.177], [5.559, 10.349, 6.968], [3.822, 1.81, 12.52], [0.16, 6.112, 12.05], [2.138, 6.81, 7.611], [1.712, 0.064, 10.404], [9.639, 9.409, 9.892], [6.207, 1.462, 11.9], [0.496, 2.698, 15.044], [9.245, 4.48, 8.319], [2.243, 1.184, 8.001], [7.773, 6.522, 7.686], [9.069, 6.473, 11.754], [4.538, 7.224, 11.574], [9.147, 3.828, 6.811], [1.614, 5.299, 5.552], [5.214, 1.298, 13.129], [8.038, 7.598, 5.349], [1.598, 0.23, 5.599], [6.657, 4.666, 8.946], [1.607, 3.85, 6.357], [4.051, 5.562, 8.869], [10.165, 6.702, 6.715], [6.602, 9.758, 5.828], [7.208, 0.814, 10.879], [1.216, 6.734, 6.276], [2.863, 9.529, 12.686], [5.168, 7.762, 12.929], [5.023, 9.664, 9.744], [2.69, 1.112, 6.432], [7.576, 5.417, 14.262], [2.47, 3.875, 12.617], [9.411, 9.502, 11.495], [4.304, 8.446, 10.495], [1.666, 9.551, 11.671], [8.066, 5.465, 8.867], [4.65, 3.811, 10.8], [8.466, 0.284, 11.742], [8.619, 6.443, 6.313], [5.19, 9.317, 8.2], [2.451, 5.576, 8.623], [8.099, 9.102, 5.979], [5.55, 4.11, 21.833], [4.081, 7.611, 23.221], [2.785, 2.364, 23.596], [1.652, 5.919, 20.039], [5.227, 9.36, 23.646], [10.267, 6.465, 16.409], [6.873, 0.739, 18.062], [8.08, 4.112, 21.643], [9.861, 0.015, 18.79], [6.667, 5.86, 22.124], [1.416, 2.364, 22.121], [1.796, 2.375, 20.006], [9.74, 4.356, 17.814], [1.751, 9.321, 19.884], [1.418, 9.362, 22.118], [3.212, 7.718, 19.509], [10.478, 2.36, 23.647], [2.783, 4.123, 19.466], [5.189, 10.401, 14.02], [2.786, 9.365, 23.593], [2.784, 5.867, 23.594], [4.08, 0.611, 23.223], [6.588, 0.777, 15.692], [7.115, 9.336, 16.325], [5.74, 5.88, 18.247], [9.695, 7.915, 18.445], [4.525, 5.171, 16.628], [6.821, 5.994, 20.036], [8.276, 0.789, 19.584], [2.831, 7.612, 21.636], [4.149, 5.696, 19.498], [5.225, 5.86, 23.646], [4.118, 2.438, 18.97], [8.035, 5.864, 23.6], [6.824, 2.388, 20.052], [8.371, 4.097, 19.518], [0.3, 4.113, 21.834], [7.84, 6.824, 15.062], [0.302, 7.613, 21.833], [10.479, 9.362, 23.646], [9.331, 7.612, 23.226], [5.964, 2.495, 16.593], [9.358, 5.859, 19.866], [0.274, 6.044, 18.452], [1.694, 5.051, 15.14], [8.639, 7.913, 16.431], [4.079, 4.11, 23.224], [8.081, 0.612, 21.641], [4.304, 9.617, 19.464], [8.037, 2.364, 23.601], [8.082, 7.611, 21.642], [2.855, 6.285, 16.311], [4.736, 0.048, 16.684], [6.668, 2.363, 22.126], [1.923, 4.812, 17.798], [7.169, 9.223, 19.807], [3.476, 2.663, 15.425], [2.83, 0.613, 21.637], [5.552, 0.613, 21.834], [9.333, 0.611, 23.224], [0.302, 0.612, 21.83], [1.416, 5.864, 22.12], [5.905, 9.277, 18.043], [5.227, 2.361, 23.651], [6.668, 9.362, 22.123], [2.995, 0.742, 19.519], [5.554, 7.611, 21.833], [9.33, 4.112, 23.227], [8.036, 9.365, 23.599], [0.66, 9.392, 18.011], [2.828, 4.113, 21.639], [10.478, 5.863, 23.648], [5.906, 2.456, 18.414], [8.531, 0.953, 15.08], [9.335, 2.429, 19.678], [3.154, 0.882, 16.135], [1.921, 7.524, 17.885], [7.216, 7.347, 17.897], [6.804, 4.176, 18.202], [8.156, 7.434, 19.706], [6.055, 4.921, 14.375], [4.609, 7.644, 17.943], [8.557, 4.288, 14.922], [3.334, 7.784, 15.212], [10.436, 0.644, 15.022], [4.055, 8.822, 13.883], [1.856, 0.337, 14.943], [2.124, 0.417, 17.713], [3.068, 6.523, 11.888], [10.183, 9.398, 16.161], [5.206, 3.678, 15.409], [2.15, 3.392, 14.339], [10.253, 4.483, 15.837]]}, "structure_after_r2SCAN": {"cell_angstrom": [10.5, 10.5, 29.0], "elements": "O O O O O O O O O Si O O Si Si O Si Si Si O O O O O O O Si O O O O O Si O O O O O O O O O O Si Si Si O Si O O O Si O O O Si Si O O Si Si Si O Si O Si Si O O Si O Si Si O Hf O O O O O O O Hf Hf O O O Hf Hf O Hf O O O Hf Hf O Hf O O O Hf O O O O O O Hf O O O O Hf O O Hf O Hf Hf O O O O Hf O Hf O O O O O Hf O Hf Hf O Hf Hf O Hf O Hf O O Ga O O Ga O O O Ga O O O O Sn Ga O O O O Ga Ga Sn", "tags": "100100010010101110101101110110001101111000110010000000101110111110110000222121121221112121122211111112121211212221111122122112111222221221222122111111111111111111111", "positions_angstrom": [[2.519, 2.629, 10.254], [7.977, 2.748, 6.977], [0.426, 9.484, 7.559], [1.413, 8.228, 10.939], [2.584, 2.646, 5.849], [4.185, 0.449, 6.31], [9.515, 9.741, 5.372], [1.625, 5.726, 9.982], [2.039, 4.202, 7.875], [7.746, 1.691, 8.172], [0.228, 9.992, 12.38], [6.371, 1.012, 7.715], [2.646, 1.168, 9.565], [0.568, 9.525, 5.932], [5.826, 2.65, 14.202], [5.273, 5.072, 9.832], [1.605, 6.67, 11.289], [9.56, 9.828, 8.347], [6.466, 10.089, 10.34], [1.297, 8.131, 5.435], [8.633, 6.126, 10.233], [4.161, 0.628, 9.771], [8.597, 4.931, 5.735], [8.852, 8.176, 11.957], [7.55, 2.017, 9.748], [3.342, 3.229, 11.512], [0.085, 3.268, 6.347], [8.171, 5.849, 12.787], [5.597, 6.315, 10.831], [8.351, 9.051, 7.591], [9.152, 0.88, 8.177], [5.559, 10.349, 6.968], [3.814, 2.017, 12.502], [0.196, 6.251, 12.036], [2.138, 6.81, 7.611], [1.686, 0.193, 10.394], [9.658, 9.435, 9.886], [6.286, 1.697, 11.915], [0.505, 3.318, 15.134], [9.245, 4.48, 8.319], [2.243, 1.184, 8.001], [7.773, 6.522, 7.686], [9.106, 6.588, 11.715], [4.568, 7.346, 11.567], [9.147, 3.828, 6.811], [1.614, 5.299, 5.552], [5.239, 1.624, 13.098], [8.038, 7.598, 5.349], [1.598, 0.23, 5.599], [6.657, 4.666, 8.946], [1.607, 3.85, 6.357], [4.051, 5.562, 8.869], [10.165, 6.702, 6.715], [6.602, 9.758, 5.828], [7.2, 0.922, 10.891], [1.216, 6.734, 6.276], [2.867, 9.756, 12.667], [5.215, 7.976, 12.881], [5.008, 9.745, 9.728], [2.69, 1.112, 6.432], [7.618, 5.918, 14.304], [2.386, 4.071, 12.525], [9.418, 9.598, 11.473], [4.277, 8.536, 10.48], [1.676, 9.667, 11.643], [8.066, 5.465, 8.867], [4.655, 3.931, 10.837], [8.466, 0.372, 11.726], [8.619, 6.443, 6.313], [5.19, 9.317, 8.2], [2.451, 5.576, 8.623], [8.099, 9.102, 5.979], [5.64, 4.846, 21.771], [4.171, 8.347, 23.159], [2.875, 3.1, 23.534], [1.739, 6.646, 19.982], [5.317, 10.096, 23.584], [10.374, 7.121, 16.363], [6.965, 1.437, 17.998], [8.17, 4.848, 21.581], [9.927, 0.76, 18.65], [6.757, 6.596, 22.062], [1.506, 3.1, 22.059], [1.885, 3.095, 19.948], [9.806, 5.061, 17.826], [1.814, 10.048, 19.821], [1.507, 10.098, 22.056], [3.292, 8.422, 19.449], [10.568, 3.096, 23.585], [2.88, 4.823, 19.403], [5.263, 10.755, 14.004], [2.876, 10.101, 23.531], [2.874, 6.603, 23.532], [4.17, 1.346, 23.161], [6.671, 1.403, 15.647], [7.204, 9.979, 16.298], [5.8, 6.564, 18.172], [9.774, 8.62, 18.396], [4.542, 5.797, 16.632], [6.883, 6.718, 19.975], [8.368, 1.508, 19.52], [2.92, 8.348, 21.574], [4.223, 6.399, 19.446], [5.315, 6.596, 23.584], [4.2, 3.146, 18.898], [8.125, 6.599, 23.538], [6.902, 3.099, 19.983], [8.442, 4.812, 19.464], [0.39, 4.849, 21.772], [7.916, 7.402, 14.97], [0.391, 8.349, 21.771], [10.569, 10.098, 23.584], [9.421, 8.348, 23.164], [6.062, 3.153, 16.518], [9.43, 6.584, 19.847], [0.342, 6.751, 18.437], [1.73, 5.618, 15.041], [8.69, 8.535, 16.335], [4.169, 4.846, 23.162], [8.171, 1.348, 21.58], [4.375, 10.352, 19.421], [8.127, 3.1, 23.539], [8.172, 8.347, 21.58], [2.854, 6.854, 16.255], [4.811, 0.714, 16.661], [6.758, 3.098, 22.064], [1.945, 5.467, 17.761], [7.264, 9.924, 19.742], [3.492, 3.295, 15.418], [2.92, 1.349, 21.575], [5.642, 1.348, 21.772], [9.423, 1.347, 23.163], [0.392, 1.348, 21.768], [1.506, 6.6, 22.058], [5.98, 9.981, 18.003], [5.317, 3.097, 23.589], [6.758, 10.098, 22.061], [3.059, 1.454, 19.44], [5.644, 8.347, 21.771], [9.42, 4.848, 23.166], [8.126, 10.101, 23.537], [0.725, 10.07, 17.967], [2.918, 4.848, 21.577], [10.568, 6.598, 23.586], [5.992, 3.154, 18.336], [8.592, 1.584, 15.032], [9.411, 3.148, 19.669], [3.226, 1.488, 16.053], [2.005, 8.204, 17.835], [7.336, 7.97, 17.817], [6.872, 4.87, 18.151], [8.224, 8.132, 19.639], [6.08, 5.474, 14.395], [4.728, 8.357, 17.954], [8.542, 4.87, 15.15], [3.453, 8.312, 15.198], [10.494, 1.292, 15.063], [4.189, 9.18, 13.769], [1.91, 1.035, 14.826], [2.192, 1.087, 17.625], [3.116, 6.63, 11.929], [10.269, 10.027, 16.105], [5.191, 4.246, 15.358], [2.133, 3.91, 14.303], [10.319, 5.129, 15.858]]}, "run_times": ["melt and quench of 2 cells with the learned potential PET-MAD, 64 runs (165 atoms): 4,170 to 7,216 s each on 4 vCPUs (AMD EPYC).", "r²SCAN relaxation, 128 runs (165 atoms): 129 to 1,462 s each on 16 vCPUs (AMD EPYC, Intel Xeon).", "HSE06 single point, 4 runs (165 atoms): 573 to 1,313 s each on 16 vCPUs (AMD EPYC, Intel Xeon)."]}